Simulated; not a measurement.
{"formula": "CaRuZn3", "space_group": "Cmcm", "property": "plasma frequency and Fermi velocity", "method": {"name": "r²SCAN", "program": "The DFT code and BoltzTraP2 26.3.1", "known_error": "In our tests on 28 metals, its plasma frequencies missed the measured ones by 13% in the median and were mostly too high, most of all in the magnets Fe and FeSn, at 1.7 and 2.6 times the measured."}, "notes": ["BoltzTraP2 interpolated the bands from 501 irreducible k-points. The sums over the Fermi surface are at 300 K, without spin–orbit coupling. The plasma frequency is Drude's, unscreened. All electrons are taken to have one mean free path λ, which isn't calculated. Correlations that make electrons heavier are left out."], "values": {"plasma_frequency_eV": 3.81, "rms_fermi_velocity_1e5_m_per_s": 4.83, "resistivity_times_mean_free_path_1e-16_ohm_m2": 17.5, "lowest_plasma_frequency_eV": 3.65, "highest_plasma_frequency_eV": 3.92, "resistivity_times_mean_free_path_along_best_axis_1e-16_ohm_m2": 16.2, "resistivity_times_mean_free_path_along_worst_axis_1e-16_ohm_m2": 19.8}, "structure": {"cell": {"a": 5.672, "b": 12.229, "c": 5.091}, "sites": [["Ca", "4c", 0, 0.4005, 0.25], ["Ru", "4a", 0, 0, 0], ["Zn", "4c", 0, 0.8101, 0.25], ["Zn", "8g", 0.2293, 0.1501, 0.25]], "relaxed_in": "r²SCAN", "starting_structure": "a calculated one from the Alexandria database"}, "ground_state": {"method": "r²SCAN", "program": "dft", "energy_above_hull_meV_per_atom": 69, "magnetic_order": "none"}, "notes_on_the_results": {"notes": ["The plasma frequency is 3.92 eV along c, 3.87 along a and 3.65 along b, with a root mean square of 3.81. On their own k-mesh, these sums have 0.42 states per eV and atom at the Fermi level.", "The resistivity times λ is 16.2 × 10⁻¹⁶ Ω m² along c, 17.0 along a and 19.8 along b, with a harmonic mean of 17.5."]}, "run_times": {"this_property": ["r²SCAN single point with band energies, 5 runs (10 atoms, 256 k-points): from 8 s (bands at 80 k-points) to 15 s (bands at 320 k-points) on 16 vCPUs (AMD EPYC), summing to 62 s.", "BoltzTraP2, band interpolation and Boltzmann transport, 3 runs (10 atoms, 7 bands): from 4 s (80 irreducible k-points) to 7 s (501 irreducible k-points) on 4 vCPUs (Intel Xeon), summing to 15 s.", "Together these used 18 vCPU-minutes."]}}